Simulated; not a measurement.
{"formula": "Y4Ir2Ag", "space_group": "R-3m", "property": "electric field gradients and quadrupole couplings", "method": {"name": "r²SCAN", "program": "dft", "known_error": "These runs use's own PAW data, which differ from the ground state's."}, "notes": ["The gradients are for atoms at rest. Vzz is the tensor's principal value of largest size. A coupling is the size of eQVzz/h, for the isotope's tabulated quadrupole moment Q (Stone, IAEA, INDC(NDS)-0833, 2021). A site's number counts its element's sites in the structure's order.", "Spin–orbit coupling is left out, which can move the gradients at and beside Ir. In our tests it moved some heavy elements' by next to nothing, and Bi's in Bi₂Se₃ by over half."], "caution": "Some of these results are doubtful; see the notes after them.", "values": {"sites": {"Y1": {"Vzz_1e21_V_per_m2": -4.63, "asymmetry": 0.0}, "Y2": {"Vzz_1e21_V_per_m2": 4.32, "asymmetry": 0.0}, "Ir": {"Vzz_1e21_V_per_m2": 2.24, "asymmetry": 0.0, "Vzz_axis": "along c (towards a neighbouring Y)", "isotope": "191Ir", "quadrupole_coupling_size_MHz": 44.2, "highest_NQR_line_MHz": 22.1}, "Ag": {"Vzz_1e21_V_per_m2": -0.26, "asymmetry": 0.0}}}, "structure": {"cell": {"a": 4.894, "c": 23.662}, "sites": [["Y", "6c", 0, 0, 0.1286], ["Y", "6c", 0, 0, 0.3793], ["Ir", "6c", 0, 0, 0.2508], ["Ag", "3a", 0, 0, 0]], "relaxed_in": "r²SCAN", "starting_structure": "a calculated one from the Alexandria database"}, "ground_state": {"method": "r²SCAN", "program": "dft", "energy_above_hull_meV_per_atom": 18, "magnetic_order": "none"}, "notes_on_the_results": {"notes": ["At Ir, a coarser mesh of k-points changes the gradient by 7%.", "By Löwdin's projections in the DFT code, Ir's d orbitals hold 8.17 electrons, and dxy + dx²−y² − (dxz + dyz)/2 − dz² is +0.01, with z along the axis of Vzz. These counts move charge from anions to cations, so they compare only between sites with like neighbours, and to about 0.03 electron. A positive imbalance makes Vzz more positive, but uneven p orbitals, which aren't counted, often outweigh it.", "The gradient at Ir is less sure than the known error says.", "At Y1, Y2 and Ag, a coarser mesh of k-points may change the gradient by up to a quarter, or by 0.04 × 10²¹ V/m² where it is small."]}, "run_times": {"this_property": ["r²SCAN single point with electric field gradients (7 atoms, 2,916 k-points): 88 s on 4 vCPUs (Intel Xeon).", "r²SCAN single point with electric field gradients on a coarser k-mesh as a check (7 atoms, 1,323 k-points): 29 s on 4 vCPUs (Intel Xeon).", "r²SCAN single point (7 atoms, 500 k-points): 16 s on 4 vCPUs (AMD EPYC).", "Together these used 8.9 vCPU-minutes."]}}